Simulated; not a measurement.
{"formula": "Mn6GeSi", "space_group": "P4/mmm", "property": "Bader charges", "method": {"name": "r²SCAN, with Bader's analysis of the density", "program": "our DFT code", "known_error": "In our tests on over 100 crystals, our DFT code's and VASP's mean charges of an element differed by 0.01 e in the median, and by about 0.3 e at most, in perchlorates, where our DFT code's match a calculation with all the electrons."}, "notes": ["Sites are numbered by element in the order of the structure's list, and are given only where an element's atoms differ by 0.05 e or more.", "A Bader charge is not an oxidation state: in a salt it's usually smaller, and in an alloy it also counts how the atoms share the space.", "Our own script averages the atoms' charges, and gives any maximum of the density on a bond between two like atoms of a non-metal or metalloid to those atoms.", "Electrons between the atoms, as in an electride, count as an atom's unless the density has a maximum there.", "The remaining notes are on the crystal's structure and ground state.", "r²SCAN can give a metal moments that are too large, or that the real one lacks, and can choose the wrong order.", "r²SCAN's large moments on Mn made several metals' volumes over 5% too large in our tests."], "caution": "The crystal's structure or ground state is in some doubt; see the notes after the results.", "structure": {"cell": {"a": 3.724, "c": 7.17}, "sites": [["Mn", "1a", 0, 0, 0], ["Mn", "1d", 0.5, 0.5, 0.5], ["Mn", "4i", 0, 0.5, 0.2438], ["Ge", "1b", 0, 0, 0.5], ["Si", "1c", 0.5, 0.5, 0]], "relaxed_in": "r²SCAN", "starting_structure": "a calculated one from the Open Quantum Materials Database"}, "values": {"mean_charges_e": {"Mn": 0.22, "Ge": -0.7, "Si": -0.62}, "charges_of_unlike_sites_e": {"Mn1": 0.35, "Mn2": 0.38, "Mn3": 0.15}, "mean_basin_volumes_Å3": {"Mn": 11.5, "Ge": 15.9, "Si": 14.8}}, "ground_state": {"method": "r²SCAN", "program": "our DFT code", "energy_above_hull_meV_per_atom": 0, "magnetic_order": "ferrimagnetic"}, "notes_on_the_results": {"notes": ["The remaining notes are on the crystal's structure and ground state.", "The crystal's relaxation moved far from the starting structure."]}, "run_times": {"this_property": ["Our DFT code, r²SCAN single point with Bader charges (8 atoms, 968 k-points, spin-polarised): 75 s on 4 vCPUs (AMD EPYC)."]}}